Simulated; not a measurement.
{"formula": "MnTa2O6", "space_group": "P4_2/mnm", "property": "lattice thermal conductivity", "of": {"temperature_K": 600}, "method": {"name": "the phonons' Boltzmann equation with three-phonon, four-phonon and isotope scattering but none by spins, and wave-like tunnelling between branches, on forces from r²SCAN+U", "program": "The DFT code, phono3py 4.13 and FourPhonon 1.3, with our own scripts for the force constants", "known_error": "In our test of r²SCAN near 300 K on 7 crystals with such strongly damped phonons, it was typically a factor of 1.4 from the measured value, and mostly too low. None of those was a metal or a magnet, or held hydrogen."}, "notes": ["The crystal is taken as perfectly ordered, and any mixing of its elements on one kind of site, as in a solid solution, would usually lower the conductivity, and greatly if their masses differ widely.", "The conductivity is a mean over directions, for the perfect lattice as it is at 0 K, whether or not that survives to this temperature.", "The force constants were fitted to the forces in 34 randomly displaced supercells, with Born charges found by perturbation theory with PBEsol+U, on the crystal as relaxed in that, with a U of 3.9 eV on Mn.", "The strongest bonds set the cubic forces' share, which says little of a loosely held atom.", "The carriers' medians are weighted by the heat that each mode carries, and that of the free path needn't be the product of the other two. These medians follow whichever modes still carry the heat, so more scattering can raise them.", "Branches are counted from the lowest at each wavevector.", "The phonons' mesh has 405 wavevectors, and a listed mode's share of the heat is that of all its equivalent wavevectors together. The modes nearest Γ also stand for the longer waves that the mesh misses, so their shares, and those of the lowest frequencies, depend on the mesh. The four-phonon rates are sampled at random, so the lifetime and share of a mode that is scattered mostly that way can be far off.", "Tunnelling between branches is in the conductivity, and is left out of the shares of the heat and of the medians.", "The heat capacity and the diffusivity too are the vibrations' alone.", "Wavevectors q are in the reciprocal axes of the conventional cell.", "The values leave out spin–orbit coupling.", "The remaining notes are on the crystal's structure and ground state.", "In our tests on oxides of divalent Mn or Ni, the gap in r²SCAN with a U was mostly too narrow, by up to 1.8 eV.", "r²SCAN+U can choose the wrong magnetic order, or give one to a crystal that really has none."], "caution": "Some of these results are doubtful; see the notes after them.", "structure": {"cell": {"a": 4.78, "c": 9.316}, "sites": [["Mn", "2a", 0, 0, 0], ["Ta", "4e", 0, 0, 0.3324], ["O", "4f", 0.315, 0.315, 0], ["O", "8j", 0.2929, 0.2929, 0.3182]], "relaxed_in": "r²SCAN+U (U = 1.7 eV on Mn)", "starting_structure": "a guess, made by putting other elements into another crystal's structure, and relaxing or resizing it with learned potentials"}, "values": {"conductivity_W_per_m_K": 3.3, "conductivity_by_axis_W_per_m_K": {"a": 3.4, "b": 3.4, "c": 3.1}, "isotopically_pure_conductivity_W_per_m_K": 3.3, "conductivity_in_100_nm_grains_W_per_m_K": 2.8, "conductivity_by_axis_within_one_100_nm_grain_W_per_m_K": {"a": 3.0, "b": 3.0, "c": 2.6}, "frequency_below_which_heat_is_carried_in_100_nm_grains_cm-1": {"50%": 85, "90%": 298}, "percent_of_heat_by_the_lowest_three_branches_in_100_nm_grains": 37, "lattice_thermal_diffusivity_mm2_per_s": 1.0, "isochoric_heat_capacity_MJ_per_m3_K": 3.24, "heat_carriers": {"median_free_path_nm": 7.7, "median_speed_km_per_s": 2.8, "median_lifetime_ps": 2.6, "percent_of_heat_capacity_that_carries_half_the_heat": 1.1}, "frequency_below_which_heat_is_carried_cm-1": {"50%": 72, "90%": 271}, "percent_of_heat_by_frequency_cm-1": {"0 to 50": 32, "50 to 100": 35, "100 to 150": 11, "150 to 200": 6, "200 to 250": 4, "250 to 300": 3, "300 to 350": 1, "350 to 400": 1, "400 to 450": 2, "over 450": 4}, "percent_of_heat_by_branch": {"1": 19, "2": 12, "3": 13, "4": 9, "5": 15, "6": 2, "7 to 54": 30}, "modes_that_carry_the_most_heat": [{"branch": 1, "at": "q = (1/9, 0, 0)", "equivalent_wavevectors": 4, "frequency_cm-1": 24, "speed_km_per_s": 3.0, "lifetime_ps": 44, "percent_of_heat": 6.1}, {"branch": 1, "at": "q = (1/9, 0, 1/5)", "equivalent_wavevectors": 8, "frequency_cm-1": 33, "speed_km_per_s": 3.0, "lifetime_ps": 18, "percent_of_heat": 3.8}, {"branch": 5, "at": "q = (1/9, 0, 1/5)", "equivalent_wavevectors": 8, "frequency_cm-1": 65, "speed_km_per_s": 5.8, "lifetime_ps": 4.6, "percent_of_heat": 3.8}, {"branch": 5, "at": "q = (0, 0, 1/5)", "equivalent_wavevectors": 2, "frequency_cm-1": 49, "speed_km_per_s": 6.8, "lifetime_ps": 11, "percent_of_heat": 3.2}, {"branch": 2, "at": "q = (1/9, 0, 0)", "equivalent_wavevectors": 4, "frequency_cm-1": 37, "speed_km_per_s": 4.6, "lifetime_ps": 7.7, "percent_of_heat": 2.5}, {"branch": 2, "at": "q = (0, 0, 1/5)", "equivalent_wavevectors": 2, "frequency_cm-1": 22, "speed_km_per_s": 2.7, "lifetime_ps": 47, "percent_of_heat": 2.4}, {"branch": 1, "at": "q = (0, 0, 1/5)", "equivalent_wavevectors": 2, "frequency_cm-1": 22, "speed_km_per_s": 2.7, "lifetime_ps": 47, "percent_of_heat": 2.4}, {"branch": 3, "at": "q = (2/9, 1/9, 0)", "equivalent_wavevectors": 8, "frequency_cm-1": 51, "speed_km_per_s": 4.9, "lifetime_ps": 4.7, "percent_of_heat": 2.2}], "heat_capacity_weighted_anharmonic_linewidth_percent_of_frequency": 7.2, "cubic_forces_at_classical_thermal_displacements_percent_of_harmonic": 20, "four_phonon_percent_of_heat_carrying_phonons_scattering": 21, "tunnelling_percent_of_conductivity": 26}, "ground_state": {"method": "r²SCAN+U", "program": "dft", "energy_above_hull_meV_per_atom": 10, "magnetic_order": "antiferromagnetic"}, "notes_on_the_results": {"notes": ["The forces are those of the antiferromagnetic state that was calculated, at 0 K. Its spins then have less symmetry than the crystal, so the fit averages the force constants over their domains, and misses the harmonic forces by 0.6%. Heat that the spins carry is left out, and so is their scattering of phonons. That scattering would lower the lattice's part, above all where the spins are disordered. In our test at 300 K, MnF₂, MnO and MnTe, and NiO and Fe₂O₃ with a U, came out at 0.7 to 1.4 times their measured conductivities, but Cr₂O₃ at 3.4 times.", "The conductivity would be 26% higher without four-phonon scattering, and unchanged in the relaxation-time approximation.", "Our own correction for the longest sound waves, which phono3py's mesh samples poorly, gives 10% of the conductivity.", "The grains' walls are taken to scatter every phonon. The conductivity in grains includes 0.85 W/(m K) of tunnelling, which was calculated again with the walls' scattering added to the modes' widths. The values by axis within one grain include tunnelling.", "Tunnelling isn't calculated again for the mean values without four-phonon scattering and with one isotope of each element, but is held at 0.85 W/(m K).", "By the fitted force constants, the lowest optical mode at Γ is 46 cm⁻¹, moving the atoms mostly perpendicular to c, with 99% of its kinetic energy on Ta; and the lowest mode of the waves that double the cell, at Z, is 38 cm⁻¹, moving the atoms mostly perpendicular to c, with 87% of its kinetic energy on Ta. Under 40 cm⁻¹ the fit can be off by tens of cm⁻¹, and can hide a weak instability. A mode can be low because its atoms are heavy, so these shares needn't show which atom is held most loosely.", "At 600 K its phonons are strongly damped. Heat then also shifts their frequencies, which is left out, and can change the value by a third or more.", "A separate calculation of its harmonic spectrum, by frozen waves, found no imaginary mode at its own wavevectors.", "The remaining notes are on the crystal's structure and ground state.", "The crystal's relaxation began in space group P2_1/c with 18 atoms in the primitive cell, and ended within 0.03 Å of the higher symmetry of space group P4_2/mnm.", "The crystal lies 10 meV per atom above another structure of this formula, a measured one (COD 8103683) in space group Pbcn."]}, "run_times": {"this_property": ["Drawing of randomly displaced supercells: 3 s on 4 vCPUs (AMD EPYC).", "r²SCAN+U single point, 38 runs (spin-polarised): from 24 s (108 atoms, 3 k-points) to 3.0 min (180 atoms, 4 k-points) on 16 vCPUs (Intel Xeon), summing to 42 min.", "PBEsol+U single point (36 atoms, 24 k-points, spin-polarised): 26 s on 4 vCPUs (Intel Xeon).", "PBEsol+U single point (36 atoms, 90 k-points, spin-polarised): 49 s on 16 vCPUs (Intel Xeon).", "PBEsol+U relaxation (36 atoms, 24 k-points, spin-polarised, 5 steps): 19 s on 16 vCPUs (Intel Xeon).", "PBEsol+U single point with band energies, 2 runs (36 atoms, 90 k-points, spin-polarised): 41 s (bands at 4 k-points) and 2.2 min (bands at 59 k-points) on 16 vCPUs (Intel Xeon).", "PBEsol+U DFPT permittivity and Born charges with their ground state (36 atoms, 32 k-points, further k-points of its own for the field's response, spin-polarised): 89 s on 16 vCPUs (Intel Xeon).", "phono3py and FourPhonon, phonon Boltzmann transport with three-phonon scattering and randomly sampled four-phonon processes, after a fit of force constants to given forces (18 atoms, 405 three-phonon q-points): 2.5 min on 16 vCPUs (Intel Xeon).", "Together these used 13 vCPU-hours."]}}